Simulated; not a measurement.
{"fragment": "O", "formula": "O", "covered_by": "(MeCp)*, 2 in the cell, or 1.2 a nm²", "abbreviations": {"MeCp": "methylcyclopentadienyl, C6H7"}, "face": "Ir(111)", "about": "Part of a network of reactions for the thermal atomic layer deposition of Ir on itself. The slab was cut from the crystal at rev-vdW-DF2's lattice (a = 3.859 Å), and is 11.1 Å thick, with its lowest 67% of atoms held. In rev-vdW-DF2's tests of this slab with Cl, CO and an adatom, a finer k-mesh than the energies' moved an energy of adsorption by up to 0.02 eV (1.0%), a wider cell (where the site was the same) by 0.05 eV (2.3%), and more held layers by 0.06 eV (2.9%), where the percentages are of those energies' mean size.", "method": "Plane-wave PAW DFT in our DFT code. rev-vdW-DF2 made the structures and vibrations, from starts that learned potentials proposed, and r²SCAN+rVV10, optB88-vdW and RPBE are single points on those structures. optB88-vdW is close kin to rev-vdW-DF2, so their agreement shows little. RPBE has no dispersion, so it binds large fragments too weakly, to the slab and to each other. A star marks what is adsorbed. Energies are electronic, with no zero-point energy unless they say so. PET-MAD ran with D3 dispersion. The slab is Ir150, with its lowest 100 atoms held, in a cell of 1.61 nm² by 27.5 Å, with a dipole correction. Its k-mesh is 2×2 shifted for structures and 3×3 shifted for energies, which are extrapolated from a Gaussian smearing of 0.2 eV. Each energy had a search for lower electronic states. rev-vdW-DF2's also tested for a magnet, and the other methods have spin only where it found one. In a bond or a structure the slab's atoms are marked (s) and the layer's (l), and z is from the slab's highest atom under the layer alone. Atoms count as bonded within 1.22 times the sum of their covalent radii plus 0.1 Å, and hollows of different stacking aren't told apart. Wavenumbers are with the slab held still, so by the reduced mass the stretch of a bond to one of its atoms is too low, by up to about half where that atom is much the lighter. The layer is held still too, so the stretch of a heavy atom's bond to one of its light atoms can be several times too low. The layer's copies are spectators, and whatever the equation names is added to them. Every structure has that same count, which stay whole on the slab but are arranged anew, and its energy is taken against the layer alone, as its own search arranged it, which needn't be the lowest way. What is added can squeeze the spectators into the rest of a small cell, which can cost more than on a wide face at this coverage. Only a metal atom that is added, bare or in a complex, may bond to spectators, and not if one of its ligands is their like. Any other bond to one counts as another species, and so as another step. Whether such a layer would form, or last at a process's temperature, isn't tested here.", "the_layer_alone_in_rev-vdW-DF2": {"copies_by_their_bonds": {"C to 1 Ir (×5)": 2}}, "known_errors": ["Against 9 binding energies of H, O and small molecules on Ru, Rh and Ir, derived from measurements, the mean absolute error was 0.33 eV (29% of the mean size) in rev-vdW-DF2, 0.49 (43%) in r²SCAN+rVV10, 0.33 (29%) in optB88-vdW and 0.29 (25%) in RPBE. In rev-vdW-DF2, all of them were too strong. RPBE's error is mostly that of NH₃ and two alkanes, which it binds too weakly or not at all. In rev-vdW-DF2, 7 differences between them of over 0.2 eV (0.61 on average) were 25% off, and 100% had the right sign. So rev-vdW-DF2 missed our pass mark (0.2 eV and 25%, with differences under 50% off and 85% right in sign). Trends between faces are barely tested. No measured case had a halogen, a precursor or a large ligand, or was on Mo or a compound.", "That check is of clean faces. Among spectators only two values were checked, water's binding among O on Ru and CO's barrier to burning among O on Rh (with 0.44 of a layer, against the measured 0.5), and the mean absolute error was 0.18 eV (20% of the mean size) in rev-vdW-DF2, 0.33 (37%) in r²SCAN+rVV10, 0.18 (21%) in optB88-vdW and 0.27 (30%) in RPBE. These are too few for a pass.", "A lower arrangement may exist. A fragment that is no step's reactant has seldom had such a start.", "Of 161 random states and tops on covered faces, a search twice as long from another seed found one lower by over 0.1 eV for 29 (18%), by 1.12 eV at most, and only a higher one for 25. It found one for 1 of the 2 that had none.", "In 14 random cases with no spin in the narrower cells, VASP's r²SCAN+rVV10 gave the saddles' heights over their two ends within 0.008 eV of this program's on average (1.0% of their mean size), and 0.04 eV at worst."], "search": "The learned potential PET-MAD relaxed 56 starts, and then 32 changes to the lowest. Another learned potential relaxed the lowest again. DFT relaxed 4 of the proposed structures.", "reaction": "H2O(g) → O* + H2(g)", "its_energy_eV": {"covered": {"rev-vdW-DF2": 0.43, "r²SCAN+rVV10": 0.41, "optB88-vdW": 0.39, "RPBE": 0.89, "range": "0.50 eV, 94% of their mean size (0.04 eV without RPBE)", "signs": "agree"}, "clean": {"rev-vdW-DF2": 0.44, "r²SCAN+rVV10": 0.42, "optB88-vdW": 0.4, "RPBE": 0.85}}, "rise_from_the_clean_face_eV": {"rev-vdW-DF2": -0.01, "r²SCAN+rVV10": -0.02, "optB88-vdW": -0.01, "RPBE": 0.04, "range": "0.06 eV, of values near zero (0.01 eV without RPBE)", "signs": "too near zero to tell"}, "in_rev-vdW-DF2": {"bonded": "O to 3 Ir", "bonded_on_the_clean_face": "O to 3 Ir", "bonds_to_the_slab_Å": {"O1–Ir(s)": [2.05, 2.06, 2.08]}, "bader_charge_e": -0.8, "work_function_eV": {"the_layer_alone": 4.43, "with_it": 4.47}, "wavenumbers_cm-1": "333 354 486", "to_the_nearest_spectators_Å": ["O1–H(l) 2.37", "O1–H(l) 3.16"], "structure_Å": "O1 0.00 0.00 1.17; Ir(s) 0.00 -1.60 -0.12; Ir(s) -1.38 0.81 -0.13; Ir(s) 1.40 0.77 -0.16; H(l) 0.61 1.94 2.40; H(l) -2.54 0.97 2.79"}, "notes": ["Some of the clean face's values are from a cell of another width."], "run_times": ["a search for a fragment's layers with the learned potential PET-MAD (241 atoms): 2,875 s on 16 vCPUs (AMD EPYC).", "anneals by molecular dynamics, and relaxations with a learned potential, and not DFT (176 atoms): 143 s on one shared H100.", "relaxations with a learned potential, and not DFT, 2 runs (176 to 177 atoms): 1 to 2 s each on one shared H100.", "rev-vdW-DF2 relaxation of a slab in our DFT code, 9 runs (176 to 177 atoms): 209 to 482 s each on 16 vCPUs (AMD EPYC, Intel Xeon).", "a run of our DFT code that needed more memory, 3 runs (176 to 177 atoms): 239 to 430 s each on 16 vCPUs (AMD EPYC, Intel Xeon).", "rev-vdW-DF2 single point on a slab in our DFT code, with a search for lower electronic states, 3 runs (176 to 177 atoms): 678 to 2,517 s each on 32 vCPUs (AMD EPYC, Intel Xeon).", "a search for a fragment's poses with the learned potential PET-MAD (151 atoms): 61 s on 16 vCPUs (AMD EPYC).", "a search for a fragment's poses among spectators with the learned potential PET-MAD (177 atoms): 239 s on 16 vCPUs (AMD EPYC).", "r²SCAN+rVV10 single point on a slab in our DFT code, with a search for lower electronic states, 2 runs (176 to 177 atoms): 630 to 697 s each on 16 vCPUs (AMD EPYC).", "optB88-vdW single point on a slab in our DFT code, with a search for lower electronic states, 2 runs (176 to 177 atoms): 260 to 334 s each on 16 vCPUs (Intel Xeon).", "RPBE single point on a slab in our DFT code, with a search for lower electronic states, 2 runs (176 to 177 atoms): 196 to 336 s each on 16 vCPUs (AMD EPYC, Intel Xeon).", "rev-vdW-DF2 single point on a slab in our DFT code, with a search for lower electronic states (176 atoms): 246 s on 16 vCPUs (AMD EPYC).", "rev-vdW-DF2 force constants of an adsorbate by finite differences in our DFT code (177 atoms): 368 s on 16 vCPUs (Intel Xeon)."]}